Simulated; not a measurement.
{"formula": "KCo2S2", "space_group": "I4/mmm", "property": "Bader charges", "method": {"name": "r²SCAN, with Bader's analysis of the density", "program": "our DFT code", "known_error": "In our tests on over 100 crystals, our DFT code's and VASP's mean charges of an element differed by 0.01 e in the median, and by about 0.3 e at most, in perchlorates, where our DFT code's match a calculation with all the electrons."}, "notes": ["A Bader charge is not an oxidation state: in a salt it's usually smaller, and in an alloy it also counts how the atoms share the space.", "Our own script averages the atoms' charges, and gives any maximum of the density on a bond between two like atoms of a non-metal or metalloid to those atoms.", "Electrons between the atoms, as in an electride, count as an atom's unless the density has a maximum there.", "The remaining notes are on the crystal's structure and ground state.", "r²SCAN can give a metal moments that are too large, or that the real one lacks, and can choose the wrong order.", "r²SCAN puts the magnetic metals Cr, Fe and Co too low in energy beside many of their compounds, so this crystal's energy above the hull may be too high."], "caution": "The crystal's structure or ground state is in some doubt; see the notes after the results.", "values": {"mean_charges_e": {"K": 0.82, "Co": 0.66, "S": -1.07}, "mean_basin_volumes_Å3": {"K": 19.5, "Co": 11.7, "S": 24.7}}, "structure": {"cell": {"a": 3.668, "c": 13.709}, "sites": [["K", "2a", 0, 0, 0], ["Co", "4d", 0, 0.5, 0.25], ["S", "4e", 0, 0, 0.3549]], "relaxed_in": "r²SCAN", "starting_structure": "a calculated one from the Materials Project"}, "ground_state": {"method": "r²SCAN", "program": "our DFT code", "energy_above_hull_meV_per_atom": 17, "magnetic_order": "antiferromagnetic", "kind_of_order_is_decided_in_this_method": false}, "notes_on_the_results": {"notes": ["The remaining notes are on the crystal's structure and ground state.", "The magnetic order is undecided, since the lowest states are too close to rank with confidence.", "The Co ions lie on a symmetry axis and, by a rough count from the net moment, may have their d level partly filled, and no run started from a Jahn–Teller distortion that alternates from ion to ion. So r²SCAN could have missed a gap that needs such a distortion, or an order of the orbitals or charges."]}, "run_times": {"this_property": ["Our DFT code, r²SCAN single point with Bader charges (10 atoms, 576 k-points, spin-polarised): 28 s on 16 vCPUs (AMD EPYC)."]}}